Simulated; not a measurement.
{"formula": "TlAg2OsCl8", "space_group": "P-1", "property": "electric field gradients and quadrupole couplings", "method": {"name": "r²SCAN+rVV10", "program": "dft", "known_error": "These runs use the DFT code's usual PAW data, as the ground state did."}, "notes": ["The gradients are for atoms at rest. Vzz is the tensor's principal value of largest size. A coupling is the size of eQVzz/h, for the isotope's tabulated quadrupole moment Q (Stone, IAEA, INDC(NDS)-0833, 2021). A site's number counts its element's sites in the structure's order.", "Spin–orbit coupling is left out, which can move the gradients at and beside Tl and Os. In our tests it moved some heavy elements' by next to nothing, and Bi's in Bi₂Se₃ by over half.", "We haven't compared a gradient at Tl and Os with measurement, so the known error doesn't cover it.", "The gradients are those of the magnetic state, whose order, uneven filling of the orbitals or slight distortion can give a site a gradient or an asymmetry that the structure's symmetry forbids. Where it makes a site's atoms differ, the largest is given. An NQR line leaves out the hyperfine field of that order, which would split it.", "The gradient at Os depends on how its open d shell is filled, which spin–orbit coupling, left out here, can change. In our tests on four salts of Fe with nearly degenerate d orbitals, the splittings were mostly 1.6 to 3 times too large.", "The remaining notes are on the crystal's structure and ground state.", "Without a U, the gap in r²SCAN+rVV10 of a compound with moments on an open d shell can be several times too narrow.", "The magnetic orders were compared without spin–orbit coupling, which is strong on Os, and can change which is lowest.", "r²SCAN+rVV10 can choose the wrong magnetic order, or give one to a crystal that really has none."], "caution": "Some of these results are doubtful; see the notes after them.", "structure": {"cell": {"a": 6.338, "b": 6.204, "c": 8.432, "alpha": 118.2, "beta": 90.23, "gamma": 95.45}, "sites": [["Tl", "1a", 0, 0, 0], ["Ag", "2i", 0.4764, 0.7482, 0.2188], ["Os", "1b", 0, 0, 0.5], ["Cl", "2i", -0.0085, 0.6717, 0.2107], ["Cl", "2i", 0.1688, 0.7793, 0.6082], ["Cl", "2i", 0.3246, 0.1596, 0.4524], ["Cl", "2i", 0.4708, 0.2906, 0.0929]], "relaxed_in": "r²SCAN+rVV10", "starting_structure": "a calculated one from the Alexandria database"}, "values": {"sites": {"Tl": {"Vzz_1e21_V_per_m2": -8.41, "asymmetry": 0.99}, "Ag": {"Vzz_1e21_V_per_m2": 6.59, "asymmetry": 0.42}, "Os": {"Vzz_1e21_V_per_m2": 6.0, "asymmetry": 0.58, "Vzz_axis": "at 25° to its shortest bond (to Cl)", "isotope": "189Os", "quadrupole_coupling_size_MHz": 125, "highest_NQR_line_MHz": 65.9}, "Cl1": {"Vzz_1e21_V_per_m2": 17.1, "asymmetry": 0.08, "isotope": "35Cl", "quadrupole_coupling_size_MHz": 33.8, "highest_NQR_line_MHz": 16.9}, "Cl2": {"Vzz_1e21_V_per_m2": 16.3, "asymmetry": 0.11, "isotope": "35Cl", "quadrupole_coupling_size_MHz": 32.2, "highest_NQR_line_MHz": 16.1}, "Cl3": {"Vzz_1e21_V_per_m2": 14.0, "asymmetry": 0.36, "isotope": "35Cl", "quadrupole_coupling_size_MHz": 27.6, "highest_NQR_line_MHz": 14.1}, "Cl4": {"Vzz_1e21_V_per_m2": -7.01, "asymmetry": 0.06, "isotope": "35Cl", "quadrupole_coupling_size_MHz": 13.8, "highest_NQR_line_MHz": 6.92}}}, "ground_state": {"method": "r²SCAN+rVV10", "program": "dft", "energy_above_hull_meV_per_atom": 49, "magnetic_order": "antiferromagnetic"}, "notes_on_the_results": {"notes": ["By Löwdin's projections in the DFT code, Os's d orbitals hold 6.29 electrons, and dxy + dx²−y² − (dxz + dyz)/2 − dz² is +0.15, with z along the axis of Vzz. These counts move charge from anions to cations, so they compare only between sites with like neighbours, and to about 0.03 electron. A positive imbalance makes Vzz more positive, but uneven p orbitals, which aren't counted, often outweigh it.", "Where the asymmetry is near 1, Vzz's sign and axis say little.", "The remaining notes are on the crystal's structure and ground state.", "The crystal's relaxation moved far from the starting structure."]}, "run_times": {"this_property": ["r²SCAN+rVV10 single point with electric field gradients (24 atoms, 350 k-points, spin-polarised): 3.7 min on 16 vCPUs (Intel Xeon).", "r²SCAN+rVV10 single point with electric field gradients on a coarser k-mesh as a check (24 atoms, 180 k-points, spin-polarised): 3.5 min on 16 vCPUs (Intel Xeon).", "r²SCAN+rVV10 single point (24 atoms, 168 k-points, spin-polarised): 3.0 min on 16 vCPUs (Intel Xeon).", "Together these used 2.7 vCPU-hours."]}}